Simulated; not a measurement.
{"formula": "Cu2CdGeS4", "space_group": "Pmn2_1", "property": "relaxed structure and ground state", "method": {"name": "PBE+D3", "program": "dft", "in_general": "The crystal is relaxed with density functional theory in a plane-wave PAW code, using PBE+D3, with spin. That is PBE, a GGA functional, with the D3(BJ) correction for dispersion forces. DFT starts from a learned potential's guess (PET-MAD or PET-OMat) where that lies near the starting structure, and from the starting structure too where the guess goes far. A few collinear magnetic orders are tried wherever a moment survives, and the relaxation keeps the starting symmetry unless such an order lowers it. All this is at 0 K, for perfectly ordered crystals, without zero-point energy, spin–orbit coupling or a Hubbard U."}, "structure": {"cell": {"a": 7.665, "b": 6.509, "c": 6.278}, "sites": [["Cu", "4b", 0.249, 0.1718, 0], ["Cd", "2a", 0, 0.3432, 0.4988], ["Ge", "2a", 0, 0.6768, 0.9953], ["S", "2a", 0, 0.3414, 0.9019], ["S", "2a", 0, 0.7057, 0.3544], ["S", "4b", 0.2322, 0.8461, 0.8615]], "relaxed_in": "PBE+D3", "starting_structure": "a measured one from the Crystallography Open Database", "before_relaxation": {"space_group": "Pmn2_1", "cell": {"a": 7.692, "b": 6.555, "c": 6.299}, "sites": [["Cu", "4b", 0.248, 0.176, 0], ["Cd", "2a", 0, 0.348, 0.495], ["Ge", "2a", 0, 0.679, 0.99], ["S", "2a", 0, 0.351, 0.894], ["S", "2a", 0, 0.699, 0.338], ["S", "4b", 0.226, 0.844, 0.859]]}}, "values": {"volume_Å3_per_atom": 19.57, "density_g_per_cm3": 4.67, "formation_energy_eV_per_atom": -0.416, "band_gap_eV": 0.46, "least_direct_gap_eV": 0.46, "magnetic_order": "none"}, "measured": ["Measured at an unlisted temperature: a = 7.692 Å, b = 6.555 Å and c = 6.299 Å (Parthé et al., Acta Crystallographica B 25, 1164, 1969; COD 2107119). The relaxed volume is 1.4% smaller. In the measured cell, the relaxed fractional coordinates put every atom within 0.09 Å of its measured place."], "notes_on_the_results": {"notes": ["Relaxed Cu₂CdGeS₄: space group Pmn2_1, 16 atoms in the primitive cell, 19.57 Å³ per atom, 4.67 g/cm³", "Neighbours: Cu has 4 S at 2.27 to 2.30 Å [CuS₄ tetrahedron, angles 103 to 115°]. Cd has 4 S (2 at 2.53 and 2 at 2.54 Å) [CdS₄ tetrahedron]. Ge has 4 S at 2.26 Å [GeS₄ tetrahedron, angles 104 to 112°]. S1 has 1 Ge at 2.26 Å, 2 Cu at 2.29 Å and 1 Cd at 2.53 Å. S2 has 1 Ge at 2.26 Å, 2 Cu at 2.27 Å and 1 Cd at 2.53 Å. S3 has 1 Ge at 2.26 Å, 2 Cu at 2.28 and 2.30 Å and 1 Cd at 2.54 Å. The shortest Cu–Cd distance is 3.70 Å, Cu–Ge 3.74 Å, Cd–Ge 3.80 Å and Cu–Cu 3.82 Å.", "Formation energy: −0.416 eV per atom, from fcc Cu (space group Fm-3m), hcp Cd (space group P6_3/mmc), Ge (space group Fd-3m) and orthorhombic S₈ (space group Fddd).", "Magnetism: no moments survive from a start with parallel spins.", "Band gap (PBE+D3): 0.46 eV, direct, at Γ."]}, "run_times": {"this_calculation": ["PBE+D3 single point, 3 runs (16 atoms): from 14 s (36 k-points, spin-polarised) to 26 s (128 k-points) on 4 vCPUs (AMD EPYC), summing to 58 s.", "PBE+D3 relaxation (16 atoms, 72 k-points, 5 steps): 18 s on 4 vCPUs (AMD EPYC).", "PBE+D3 single point with band energies (16 atoms, 72 k-points, bands at 95 k-points): 50 s on 16 vCPUs (Intel Xeon).", "PBE+D3 single point with band energies (16 atoms, 72 k-points, bands at 4 k-points): 18 s on 4 vCPUs (AMD EPYC).", "s-dftd3, D3 dispersion energies at several volumes (16 atoms): 1 s on 4 vCPUs (AMD EPYC).", "Together these used 20 vCPU-minutes."]}}